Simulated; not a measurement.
{"property": "XPS core-level shifts at a defect", "host": "fluorite CaF₂", "formula": "CaF2", "space_group": "Fm-3m", "defect": "La on a site of Ca next to an interstitial H", "symbol": "La_Ca–H_i(0)", "charge": 0, "series": ["Core-level shifts of the host's atoms around a guest on a site of Ca next to an interstitial H in fluorite CaF₂"], "method": "Every value is calculated by DFT, and not measured, in the plane-wave PAW program VASP 6.6.1. The cell has 120 sites, on a lattice from r²SCAN in our DFT code, with one mean-value k-point, a cutoff of 410 eV and the PAW files Ca_sv, F, H and La. The start is the lowest state of this charge in an earlier search of many sites, shapes and spins, in r²SCAN and HSE06. Its relaxation is in the meta-GGA r²SCAN, as a closed shell. That state's bonds, charges and core levels are used to choose at most three atoms, within 5.5 Å of the defect. On that structure, r²SCAN, the screened hybrid HSE06 and the GGA PBEsol give each one's binding energy as the difference of two total energies (ΔSCF), without and with a whole core hole. Its electron leaves the cell, the valence electrons relax, and the atoms and the other core electrons are held. The hole has no spin, and there is no spin–orbit coupling. Such an energy holds a constant of the PAW file, so only its shift is given, from a reference in the same supercell. Our own code aligns each cell with the perfect one by its far atoms' core levels, and takes out the potential of a charged defect's images, as Kumagai and Oba's point charges (Phys. Rev. B 89, 195205) in the crystal's calculated static permittivity. Bader charges are from critic2, with the smooth valence density summed in the whole density's basins, so they can differ from all-electron ones. The warm-ups start from neutral atoms' density, which in a charged cell draws a harmless warning from VASP's mixer (BRMIX).", "definitions": "A positive shift is to a higher binding energy. It's that between two peaks of one sample, with one Fermi level, in the limit of few defects. A defect that moves the Fermi level also moves all the peaks together, which isn't counted. A charged defect's own potential is counted, with no screening by free carriers or by a nearby defect of the other sign. The initial-state part is from the Kohn–Sham core level in the ground state, and the screening part is the rest, which is negative where the electrons screen the hole better than at the reference. The final state is the one that an SCF with a closed shell reached, and there are no satellites, widths or intensities. Few atoms lie beside a dilute defect, so a shift doesn't show that its peak could be seen. A small v is a vacancy.", "lab_check": "This method missed its lab check, whose mark was a mean miss of 25%. On 36 shifts of a host's atom with one or two known bonds changed, r²SCAN's mean miss was 0.63 eV, or 56% of the measured shifts' mean size (59% in HSE06 and 52% in PBEsol). Of the 34 that were measured at 0.3 eV or more, it gave 33 the right sign and 1 almost no shift, but it gave the smaller shift of Si–H in silicon the wrong sign. All are lines of O, C, Si, Ge or As, so no metal's line was checked, and none was measured at a lone defect in a bulk crystal. They are of the same bond at a surface, at an interface or in a film, where its strain, screening and charge differ. Our shift was too large in 13 of the 14 where our defect was charged (mostly O–H), and too small in 15 of the 22 where it was neutral. On 6 shifts between two forms of a guest, mostly in heavily doped or implanted samples, r²SCAN's mean miss was 2.55 eV (89%), with every sign right. Most of that miss is from two shifts in SiO₂ between forms of opposite charge, which it made about 2.5 times too large.", "known_error": "In our tests in r²SCAN, a cell about twice as large moved 35 shifts at 16 charged defects by a mean 0.02 eV (1.5% of their mean size) and at most 0.08, and 12 shifts at 6 neutral ones by a mean 0.04 eV (6%) and at most 0.15, at a deep defect in silicon. A cutoff of 600 eV with harder PAW files for the light elements moved 20 shifts by a mean 0.01 eV (0.7%). Like atoms' core levels in the perfect cells differ by up to 0.04 eV, and mostly by under 0.01, so a shift of under 0.1 eV means little. Searching 61 defects again, with three times the random moves, found a lower state at 7 of their 183 stable charges (4%).", "notes": ["A list of an atom's neighbours stops at twelve or fourteen, and may skip mere contacts, so more atoms can lie within its range of lengths.", "H has no core level.", "La's own line isn't given, as charge that falls into its 4f shell splits that line."], "lines": [{"line": "F 1s", "atom": "F5", "which": "the F whose bonds the defect changes most, or one of several such, which is on or near a site of its own, 2.4 Å from the nearest part of the defect", "neighbours_in_r²SCAN": "3 Ca at 2.26 to 2.39 Å and 1 La at 2.40 Å", "Bader_charge_in_r²SCAN_e": -0.83, "against": "the line of F in the perfect crystal", "shift_eV": {"r²SCAN": 0.23, "HSE06": 0.24, "PBEsol": 0.24}, "agreement_between_methods": "The three methods agree on the sign. They span 0.01 eV, or 4% of their mean size.", "parts_in_r²SCAN_eV": {"initial_state": 0.45, "screening": -0.22}, "alignment_and_images_included_in_r²SCAN_eV": 0.17, "reference_sites_in_r²SCAN": [{"neighbours": "4 Ca at 2.35 Å", "Bader_charge_e": -0.85}]}, {"line": "Ca 2p", "atom": "Ca15", "which": "of the Ca at and around the defect, the one with the largest initial-state shift, which is on or near a site of its own, 2.7 Å from the nearest part of the defect", "neighbours_in_r²SCAN": "8 F at 2.34 to 2.42 Å", "Bader_charge_in_r²SCAN_e": 1.69, "against": "the line of Ca in the perfect crystal", "shift_eV": {"r²SCAN": -0.17, "HSE06": -0.15, "PBEsol": -0.21}, "agreement_between_methods": "The three methods agree on the sign. They span 0.06 eV, or 34% of their mean size.", "parts_in_r²SCAN_eV": {"initial_state": 0.13, "screening": -0.3}, "alignment_and_images_included_in_r²SCAN_eV": 0.17, "reference_sites_in_r²SCAN": [{"neighbours": "8 F at 2.35 Å", "Bader_charge_e": 1.69}]}], "structure_in_r²SCAN": {"shape": "One La lies on an 8-fold site of Ca, with 1 H at 2.29 Å and 8 F at 2.40 to 2.47 Å. One H lies between the sites, with 1 La at 2.29 Å, 8 F at 2.41 to 2.60 Å and 3 Ca at 2.68 to 2.69 Å. Those two atoms are 2.29 Å apart.", "largest_force_eV_per_Å": 0.02, "nearest_and_most_shifted_atoms": {"columns": "atom, x, y and z (Å from the defect's middle), Bader charge (e), and initial-state shift (eV; Ca 2p and F 1s) from its own site in the perfect crystal, or for one of the defect's own atoms from its reference", "rows": ["La1 0.001 1.146 0.000 +2.27 –", "H2 -0.001 -1.146 0.000 -0.63 –", "F3 1.499 0.013 1.496 -0.83 +0.44", "F4 1.498 0.012 -1.496 -0.83 +0.44", "F5 -1.496 0.011 -1.497 -0.83 +0.45", "F6 -1.497 0.011 1.496 -0.83 +0.44", "F7 -1.370 2.682 1.369 -0.84 +0.37", "F8 1.372 2.681 1.374 -0.84 +0.37", "F9 1.375 2.680 -1.371 -0.84 +0.37", "F10 -1.368 2.683 -1.374 -0.84 +0.37", "F11 -1.402 -2.818 1.407 -0.84 -0.03", "F12 1.410 -2.812 1.408 -0.84 -0.04", "F13 1.411 -2.812 -1.409 -0.84 -0.05", "F14 -1.406 -2.819 -1.411 -0.85 -0.06", "Ca15 -2.665 -1.437 -0.002 +1.69 +0.13", "Ca16 0.000 -1.434 -2.670 +1.69 +0.13"]}, "primitive_cell_Å": ["2.7193 -2.7193 0.0000", "-2.7193 0.0000 -2.7193", "2.7193 2.7193 0.0000"], "supercell_matrix": [[-4, -3, -1], [-2, 2, 1], [-2, -3, -4]], "nearest_image_Å": 12.8}, "run_times": ["r²SCAN relaxation in VASP, with core levels and a triplet's single point (121 atoms): 926 s on 16 vCPUs (Intel Xeon).", "r²SCAN relaxation of the perfect cell in VASP, with core levels (120 atoms): 213 s on 16 vCPUs (AMD EPYC).", "r²SCAN single point in VASP, and its Bader charges in critic2, 2 runs (120 to 121 atoms): 163 to 225 s each on 16 vCPUs (Intel Xeon).", "r²SCAN single points without a core hole and with each, in VASP, from a semilocal warm-up, 3 runs (120 to 121 atoms): 444 to 812 s each on 16 vCPUs (AMD EPYC, Intel Xeon).", "HSE06 single point without a core hole, in VASP, from a semilocal warm-up, 2 runs (120 to 121 atoms): 981 to 1,273 s each on 16 vCPUs (AMD EPYC, Intel Xeon).", "HSE06 single point with a core hole, in VASP, from a semilocal warm-up, 4 runs (120 to 121 atoms): 547 to 1,442 s each on 16 vCPUs (AMD EPYC, Intel Xeon).", "PBEsol single points without a core hole and with each, in VASP, from a semilocal warm-up, 3 runs (120 to 121 atoms): 162 to 407 s each on 16 vCPUs (AMD EPYC, Intel Xeon).", "PBEsol single point without a core hole, in VASP, from a semilocal warm-up (120 atoms): 163 s on 16 vCPUs (AMD EPYC)."]}